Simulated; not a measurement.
{"film": "RuAl", "face": "RuAl(110)", "precursor": "Ru(Me-amd)2(CO)2", "co_reactants": ["AlCl3", "H2"], "abbreviations": {"HMe-amd": "N,N'-dimethylacetamidine, C4H10N2", "Me-amd": "N,N'-dimethylacetamidinate, C4H9N2"}, "about": "A calculated cycle of thermal atomic layer deposition (ALD), in growth on one face of the film itself, so it says nothing of nucleation on another material. Its values are calculated, and use a measurement only where they say so. The precursor and the process may never have been tried, and volatility wasn't calculated. * marks an adsorbed species, (g) a gas and (s) a solid. Formulas show which atoms are joined, and no multiple bonds.", "caveat": "In rev-vdW-DF2's tests of this slab with Cl, CO and an adatom, a finer k-mesh than the energies' moved an energy of adsorption by up to 0.007 eV (0.4%), a wider cell (where the site was the same) by 0.01 eV (0.6%), and more held layers by 0.05 eV (2.7%), where the percentages are of those energies' mean size. The clean slab has no moment in rev-vdW-DF2, but r²SCAN+rVV10 has a magnetic state that is 1 meV an atom lower, which isn't used.", "series": ["Thermal ALD on RuAl(110) with AlCl3 and then H2, in which the metal's precursor changes", "Thermal ALD on RuAl(110) from Ru(Me-amd)2(CO)2, in which the co-reactant changes", "Thermal ALD from Ru(Me-amd)2(CO)2 and AlCl3 and then H2, in which the film or its face changes"], "conditions": "Ru(Me-amd)2(CO)2 at 10 Pa for 2 s, then AlCl3 at 100 Pa for 10 s, then H2 at 100 Pa for 10 s, each followed by 5 s in vacuum. Single AlCl3 units are in equilibrium with larger molecules, which are taken to land as such units with no barrier.", "method": {"slab": "The slab was cut from the crystal at rev-vdW-DF2's lattice (a = 2.993 Å), and is 6.3 Å thick, with its lowest 50% of atoms held and Al and Ru outermost. In rev-vdW-DF2 its surface energy is 42% above that of the lowest face that was tried, (100), at chemical potentials midway between those of the film's equilibria with its two neighbouring solids.", "dft": "Plane-wave PAW DFT in our DFT code. Each adsorbed fragment and each step was calculated alone on a slab about 11 to 14 Å wide. Learned potentials proposed poses and paths, and rev-vdW-DF2 gave the structures and the adsorbates' harmonic vibrations. r²SCAN+rVV10, optB88-vdW and RPBE are single points on those. optB88-vdW is close kin to rev-vdW-DF2, so their agreement shows little. RPBE has no dispersion, and can leave a molecule unbound on those structures, which acts as a false barrier to its landing, so its kinetics means little for bulky precursors. r²SCAN+rVV10 would make this slab a magnet, so for states with a moment it ran without spin, and rev-vdW-DF2's change with spin was added. ", "network": "The steps were listed by rule: the loss of each ligand, the scissions of small fragments, chosen transfers of H and of ligands, and the ways to volatile products. A step outside that list may be faster. A metal complex or silane that any of our cycles doses is taken only in the pose in which it lands, even where a step makes it on the face. Some have a form that is lower by 0.2 to about 2 eV, so such a step can be far too slow. A larger ligand breaks down only by the one or two routes that a rough search with the learned potential PET-MAD found easiest, and takes H in one order. That choice matters: for one Ru precursor, adding other cycles' carbon fragments cut the growth 7 to 600 times, and the precursor's own deposition thousands of times. The co-reactant by itself runs on all this cycle's steps, which depend on the precursor's ligands, so its own deposit, and whether growth counts as self-limited, can differ greatly between cycles on one face.", "rates": "Harmonic transition-state theory, on the adsorbates' own modes less a saddle's lowest, with those under 50 cm⁻¹ raised to that, and ideal gases with their full entropy. There's no tunnelling, and equivalent paths count once. Diffusion and a molecule's landing in its adsorbed state are assumed to have no barrier. An atom joins or leaves a solid, with no barrier, as a bare adatom. On a flat face a lone one usually lies well above the solid, so the last ligand may leave more easily at a real step or island. A metal atom can also do so with one of the face's O, as at a kink, and in a further run with one halogen. Either can give etching, which may or may not be real. Where DFT's layers of a compound film's own elements, or of Al or Zn, gather into islands, atoms also pass straight between those and the solids, which can speed etching as well as growth, though a step's values are a lone adatom's. Other atoms first have to leave theirs.", "simulation": "Our own mean-field rate equations, with 15 sites a nm² and nothing fitted to measurements, ran from the clean face for up to 100 cycles. Residues can go on building up for thousands, so even a growth that isn't marked as still changing may later fall, or stop. By-products never return, one with a metal, Si or B but no C or H leaves no faster than its vapour pressure in that functional allows (where it isn't also a reactant, and the calculated solids and 100 Pa of O2 can make it up; RPBE's is often many powers of ten above the others', and can give false etching), and the face keeps its structure. In a cycle, residues stay on top and block the face, and a solid that their chemical potentials favour is only noted. The precursor was also run by itself, on the steps that all its cycles on this face share, and once more with its metal's carbides, nitrides, oxides and phosphides free to grow and one atomic layer of the film within reach. Any carbon of its own can also become graphite, with no barrier, in a third such run, and in no other. In those three its own O, and its N except on a nitride, are crowded as its other fragments are. No other solid has a surface of its own, so the model can miss the growth of an oxide that ends a real window. The cycles ended sooner only where they repeated exactly, or were very slow to integrate. Any others are marked as still changing if their deposit varied by over 5% plus 0.005 atoms a nm² in the last 30, unless they swing. A swing's mean can depend on the time steps. The metal and each calculated compound of the film's two elements can grow, with no barrier to nucleation or to mixing, though a bare metal atom reaches a compound only through its pure solid, and one atomic layer of the earlier film can react in each cycle, or in the whole of a reactant's run by itself. Many windows rest on that depth. Bare foreign adatoms that are under 1e-20 a site name no solid, unless the face also holds islands of them, or bare carbon chains. A gas whose solids weren't calculated is assumed to have another halide's vapour pressure: RuCl3 takes RuI3's. In rev-vdW-DF2 at 300 °C, 37 pairs of one metal's like chlorides, bromides and iodides, of which at least one was under 100 Pa, differed by a mean 0.8 powers of ten (6% of the free energy of vaporisation), and Mo's and Rh's fluorides by up to 4.", "crowding": "A fragment's binding weakens as in DFT's layers of it, or of one with the same two or more atoms other than H, and steeply beyond the densest, which a small cell can make too sharp for a large ligand. Any other, and NH3, is raised by the layer's spreading pressure times its van der Waals footprint, and if it's volatile by at most its binding. Any attraction in DFT's layers is left out, unless single atoms gather into islands. A gas with a calculated vapour pressure counts as volatile above 1e-4 Pa, a sharp switch that can itself start or stop the growth. Only this cycle's own layers lend their curves, so another cycle on this face may crowd the same fragment differently. A molecule that may lie on top of the layer takes almost no room, so one that evaporates slowly can pile up past a layer. A metal complex's saddle is raised as its reactants are, and any other by the mean of its two sides. There are no hydrogen bonds between unlike species, so NH3 and H2O are hindered too much. In 5678 of our rev-vdW-DF2 calculations of a fragment or a saddle in a layer of another, made after this rule was chosen, the mean rise was 0.52 eV, and 0.80 eV by this rule, whose mean error was 0.50 eV (77% of the rises' mean size). 40% of those layers were of O, CO, Cl or F, and 75% on pure metals. A full layer can jam, since a step's products need their whole size in it, which can give a false lack of growth. Growth can be very sensitive to those sizes: making one residue 7% smaller cut one cycle's a hundredfold, and giving fragments that differ only in H their own sizes, in place of one, moved some onsets by over 200 K, in several functionals alike. The model also assumes that H crowds only H, that bare metal atoms crowd only each other, that a co-reactant's own O, N, halogen, Si, B, Al or Zn species crowd only each other (but for O beside a halide or oxide precursor), and that all the rest crowd each other. In DFT's layers those groups do crowd each other. The assumption stands in for a real layer's defects and for reactions on top of it, so the groups' amounts can add up to more than a real face holds. One further run has a single group. Where a layer was calculated in two cells, and its lone fragment binds more strongly in the wider one than in the narrower, that gain is left out, as is any smaller repulsion."}, "checks_against_measurements": ["This model missed our pass mark against published processes (70% of each outcome right, and temperatures within 50 K, better than guessing their median and 75% in order). So did an earlier version, whose cases guided its changes. It ran at its own doses, on flat faces, and is fitted to no case, but wasn't built blind to any. Growth counted, self-limited or not, at any temperature that the paper tried, unless one foreign solid stayed favoured. The figures are rev-vdW-DF2's. Its new cases are too few for a pass. Of 6 processes that grew the metal, it grew it in 3, but all of those are just old cases with one more dose. In 6 that grew an oxide or a nitride, it grew no metal, but nothing else either. For 7 precursors, its temperatures of decomposition were a mean 219 K from the published ones (42% of the absolute temperature; +162 K with its sign), or 120 K (23%; +40 K) if their carbon can become graphite, against 85 K for guessing their median. Many of the published ones are only upper bounds, and one is disputed. On the old cases, which are no test of the changes, it grew the metal in 19 of the 24 that did (RPBE in 4, and rev-vdW-DF2 in 2 if every adsorbate crowds every other), and wrongly in 3 of the 11 that didn't. It was off by 78 K (16%; +58 K) in 18 lowest reported temperatures of growth, against 47 K for guessing, and by 267 K (50%; +255 K) in 8 of decomposition, or 126 K (24%; +37 K) with graphite, against 86 K. Temperatures outside 50 to 650 °C count as those ends, and without graphite 9 of the 15 precursors didn't decompose below 650 °C. Most of the processes that grew the metal burn the ligands of Ru, Rh or Ir, and none confirms the model's growth from a chloride, or of a silicide or an aluminide.", "The model also missed our pass mark on published processes for Co, Cu, Ni, Pt, W and four nitrides, with no silicide or aluminide among them. They were listed beforehand, but the model was then changed after runs on closely related cycles, and a few weren't calculated. In rev-vdW-DF2 it grew the metal in 13 of 15 that did (7 if every adsorbate crowds every other, and 4 in RPBE), though two of those were only a Cu precursor's own decomposition. The count stayed at 13 until more of nitrogen's steps were added, which made it 14, but that came after these results had been seen, so the gain is no test. It grew the metal in just 2 of 12 more that had been set aside as poorer tests. It grew a conducting nitride in 2 of 10 that did, and only from 450 °C. Of 28 that gave an oxide, another nitride or nothing, it wrongly grew the conductor in 11 (4 with that crowding), and nothing in 14. With O₂ or O₃ as the only co-reactant, all 12 processes of Co, Cu, Ni and W really gave oxides, but it gave the metal in 7. It was off by a mean 122 K (23% of the absolute temperature; +89 K with its sign) in 11 lowest reported temperatures of growth, most of all on the nitrides, against 79 K for guessing their median. In 11 temperatures of decomposition, many only bounds and none on Cu or Ni, it was off by 264 K (51%; +264 K), or 135 K (26%; +84 K) with graphite, against 66 K. Those figures count as 650 °C the 2 that didn't grow below that, and the 7 that didn't decompose (1 with graphite).", "Against the tabulated enthalpies of 26 whole reactions of 12 precursors (halides, carbonyls and RuO₄), for each molecule of precursor, the mean absolute error was 1.57 eV (47% of the mean size) in rev-vdW-DF2, 1.59 (47%) in r²SCAN+rVV10, 1.94 (57%) in optB88-vdW and 1.76 (52%) in RPBE. Every one was too far uphill in every method, so the methods' spread doesn't show this error. VASP repeated three of them in all but RPBE, and was a further 0.05 to 0.36 eV uphill (2% to 13% of the error). In rev-vdW-DF2, 93 differences between them of over 0.3 eV (5.1 on average) were 15% off, and 95% had the right sign. So rev-vdW-DF2 missed our pass mark (0.5 eV and 15%). For 3 that burn two precursors' ligands, the mean absolute error was 5.53 eV (8.9% of the mean size) in rev-vdW-DF2, 4.46 (7.1%) in r²SCAN+rVV10, 5.67 (9.1%) in optB88-vdW and 4.88 (7.8%) in RPBE. So rev-vdW-DF2 missed our pass mark (the same).", "Against 15 barriers of small molecules on Ru, Rh, Ir and NiAl, derived from measurements (three are those of functionals that match molecular beams, one of them RPBE), the mean absolute error was 0.41 eV (46% of the mean size) in rev-vdW-DF2, 0.50 (55%) in r²SCAN+rVV10, 0.35 (39%) in optB88-vdW and 0.16 (18%) in RPBE. On average rev-vdW-DF2 put the 7 from the gas 0.56 eV (77%) too low, the 5 splittings on the surface 0.29 eV (31%) too low and the 3 recombinations 0.28 eV (22%) too high. In rev-vdW-DF2, 29 differences between them of over 0.2 eV (0.87 on average) were 58% off, and 86% had the right sign. So rev-vdW-DF2 missed our pass mark (0.2 eV and 25%, with differences under 50% off and 85% right in sign). RPBE met it. Trends between faces are barely tested. No measured case had a halogen, a precursor or a large ligand, or was on Mo or a silicide.", "Against 9 binding energies of H, O and small molecules on Ru, Rh and Ir, derived from measurements, the mean absolute error was 0.33 eV (29% of the mean size) in rev-vdW-DF2, 0.49 (43%) in r²SCAN+rVV10, 0.33 (29%) in optB88-vdW and 0.29 (25%) in RPBE. In rev-vdW-DF2, all of them were too strong. RPBE's error is mostly that of NH₃ and two alkanes, which it binds too weakly or not at all. In rev-vdW-DF2, 7 differences between them of over 0.2 eV (0.61 on average) were 25% off, and 100% had the right sign. So rev-vdW-DF2 missed our pass mark (0.2 eV and 25%, with differences under 50% off and 85% right in sign). Trends between faces are barely tested. No measured case had a halogen, a precursor or a large ligand, or was on Mo or a compound."], "this_network": {"fragments": 95, "steps": {"with a saddle": 143, "with no saddle on their lowest proposed path": 1, "with an estimated top": 7, "dropped, since a fragment of theirs falls apart by itself": 2}, "layers": 21}, "how_steps_are_given": "Each functional's list is the reaction energy and the barrier (electronic, in eV), and log10 of the rate constant per second at 200, 300 and 400 °C. All are for the bare face, and count from reactants that lie apart, so crowding changes them. A rate is the constant times each reactant's coverage, and a landing's is for one site at its dose's pressure. The bonds and the prefactor are rev-vdW-DF2's, and the prefactor goes with the electronic barrier at 300 °C. The lists of fastest steps rank only scissions, chosen transfers and desorption, and not additions or most other reverse steps, which may be faster.", "cycle": {"simulation": "rev-vdW-DF2's at 300 °C", "outcome": "self-limited growth, off the film's composition", "its last cycle's balance for each Ru atom, to two figures, without traces but with side reactions, which an endless supply of gas can make huge": "Ru(Me-amd)2(CO)2(g) + 0.051 AlCl3(g) → 0.098 RuAl(s) + 0.9 Ru(s) + 0.58 C2H4(g) + 4 HCN(g) + 2 CO(g) + 2.8 CH4(g) + 0.31 HCl(g)", "route": "One closed route along that cycle's net flows, for one unit of Ru. Others run beside it, so its net reaction needn't be the balance. On balance this route takes up no AlCl3 and H2.", "net": {"reaction": "Ru(Me-amd)2(CO)2(g) → Ru(s) + 1/2 C2H4(g) + 4 HCN(g) + 2 CO(g) + 3 CH4(g)", "electronic energy, and free energy at 200, 300 and 400 °C with each gas at 1 bar, in eV": {"rev-vdW-DF2": [6.38, -0.34, -1.58, -2.81], "r²SCAN+rVV10": [6.87, 0.15, -1.08, -2.31], "optB88-vdW": [6.13, -0.58, -1.82, -3.05], "RPBE": [4.21, -2.51, -3.75, -4.98]}, "agreement": "The functionals agree on the sign at 300 °C, where they differ by up to 2.67 eV, or 130% of its mean size.", "by_other_methods": {"about": "Enthalpy at 298 K, partly from measurement. The gases and the solid's free atoms are in each method, in Gaussians, with rev-vdW-DF2's vibrations. The atoms condense by their elements' measured enthalpies of sublimation (CRC Handbook, 2000), and a compound forms from its elements in rev-vdW-DF2. It has no spin–orbit coupling, whose lowering of a heavy atom would put deposition further downhill. No rate or simulation uses it. Against the tabulated enthalpies of 12 reductions of gaseous halides and oxides by H₂, the mean absolute error was 0.46 eV (20% of the mean size) in ωB97M-V, 0.55 (23%) in ωB97M(2) and 0.35 (15%) in CCSD(T). So ωB97M-V missed our pass mark (0.5 eV and 15%). On the 26 reactions by which the slabs' methods were checked, the mean absolute error was 0.72 eV (21% of the mean size) in ωB97M-V, 0.85 (25%) in ωB97M(2) and 0.32 (9.4%) in CCSD(T). On the 3 that burn ligands, the mean absolute error was 1.68 eV (2.7% of the mean size) in ωB97M-V, 1.68 (2.7%) in ωB97M(2) and 0.32 (2.1%) in CCSD(T) (on the 1 that gave a value). No scored case had Rh or Ir.", "enthalpy_at_25_°C_eV": {"CCSD(T)": 3.77, "ωB97M-V": 3.79, "ωB97M(2)": 4.26}}}, "doses": [{"dose": "Ru(Me-amd)2(CO)2", "sum": "Ru(Me-amd)2(CO)2(g) → Ru(s) + 4 HCN(g) + 2 CO(g) + 7 H2(g) + 2 C2*", "steps": [{"step": "Ru(Me-amd)2(CO)2(g) → Ru(Me-amd)2(CO)2*", "rev-vdW-DF2": [-4.29, 0.0, 3.6, 3.6, 3.6], "r²SCAN+rVV10": [-4.88, 0.0, 3.6, 3.6, 3.6], "optB88-vdW": [-4.15, 0.0, 3.6, 3.6, 3.6], "RPBE": [-0.65, 0.0, -2.2, -3.3, -4.1]}, {"step": "Ru(Me-amd)2(CO)2* → Ru(CH3NC(CH3)NCH2)(Me-amd)(CO)2* + H*", "rev-vdW-DF2": [-0.76, 0.3, 10.9, 11.3, 11.5], "r²SCAN+rVV10": [-0.97, 0.3, 11.0, 11.3, 11.6], "optB88-vdW": [-0.6, 0.39, 9.9, 10.5, 10.8], "RPBE": [-0.89, 0.38, 10.1, 10.6, 11.0], "bonds_at_the_saddle": "C–H 1.46 Å", "log10_prefactor": 13.9}, {"step": "Ru(CH3NC(CH3)NCH2)(Me-amd)(CO)2* → Ru(Me-amd)(CO)2* + CH3NC(CH3)NCH2*", "rev-vdW-DF2": [-0.36, 0.88, 3.4, 5.1, 6.3], "r²SCAN+rVV10": [-0.3, 1.06, 1.5, 3.5, 5.0], "optB88-vdW": [-0.39, 0.81, 4.1, 5.7, 6.8], "RPBE": [-0.58, 0.88, 3.4, 5.1, 6.3], "bonds_at_the_saddle": "Ru–N 3.28 Å", "log10_prefactor": 12.8}, {"step": "Ru(Me-amd)(CO)2* → Ru(Me-amd)(CO)* + CO*", "rev-vdW-DF2": [-0.12, 8.6, 9.1, 9.5], "r²SCAN+rVV10": [-0.16, 0.21, 9.9, 10.2, 10.5], "optB88-vdW": [-0.08, 0.35, 8.3, 8.9, 9.4], "RPBE": [-0.18, 0.51, 6.6, 7.5, 8.2], "bonds_at_the_saddle": "Ru–O 2.79 Å", "log10_prefactor": 12.0}, {"step": "Ru(Me-amd)(CO)* → Ru(Me-amd)* + CO*", "rev-vdW-DF2": [-0.11, 0.6, 7.4, 8.5, 9.2], "r²SCAN+rVV10": [-0.06, 0.56, 7.8, 8.8, 9.5], "optB88-vdW": [-0.19, 0.55, 8.0, 8.9, 9.6], "RPBE": [-0.9, 0.55, 7.9, 8.9, 9.6], "bonds_at_the_saddle": "Ru–C 2.77 Å", "log10_prefactor": 13.7}, {"step": "Ru(Me-amd)* → Ru(CH3NC(CH3)NCH2)* + H*", "rev-vdW-DF2": [-0.43, 0.49, 6.7, 7.3, 7.8], "r²SCAN+rVV10": [-0.6, 0.44, 7.3, 7.8, 8.2], "optB88-vdW": [-0.26, 0.62, 5.3, 6.2, 6.8], "RPBE": [0.19, 1.33, -2.2, 0.0, 1.5], "bonds_at_the_saddle": "C–H 1.46 Å", "log10_prefactor": 11.6}, {"step": "Ru(CH3NC(CH3)NCH2)* → Ru* + CH3NC(CH3)NCH2*", "rev-vdW-DF2": [0.12, 0.8, 3.0, 4.6, 5.7], "r²SCAN+rVV10": [0.13, 0.83, 2.6, 4.2, 5.4], "optB88-vdW": [0.1, 0.75, 3.5, 5.0, 6.0], "RPBE": [0.26, 1.08, 0.0, 2.1, 3.6], "bonds_at_the_saddle": "Ru–N 2.65 Å", "log10_prefactor": 11.6}, {"step": "CH3NC(CH3)NCH2* → CH3NC(CH3)NCH* + H*", "times": "2", "rev-vdW-DF2": [-0.53, 0.07, 13.0, 13.0, 13.1], "r²SCAN+rVV10": [-0.64, 0.06, 13.0, 13.1, 13.1], "optB88-vdW": [-0.51, 0.1, 12.7, 12.8, 12.9], "RPBE": [-0.54, 0.08, 12.9, 13.0, 13.0], "bonds_at_the_saddle": "C–H 1.47 Å", "log10_prefactor": 13.7}, {"step": "CH3NC(CH3)NCH* → CH2NC(CH3)NCH* + H*", "times": "2", "rev-vdW-DF2": [-0.03, 0.68, 6.5, 7.5, 8.3], "r²SCAN+rVV10": [-0.13, 0.66, 6.8, 7.7, 8.4], "optB88-vdW": [0.08, 0.8, 5.3, 6.5, 7.4], "RPBE": [0.26, 0.95, 3.7, 5.2, 6.2], "bonds_at_the_saddle": "C–H 1.50 Å", "log10_prefactor": 13.5}, {"step": "CH2NC(CH3)NCH* → CHNC(CH3)NCH* + H*", "times": "2", "rev-vdW-DF2": [-0.32, 0.22, 12.2, 12.4, 12.6], "r²SCAN+rVV10": [-0.45, 0.19, 12.5, 12.6, 12.7], "optB88-vdW": [-0.21, 11.0, 11.4, 11.7], "RPBE": [-0.29, 0.24, 12.0, 12.2, 12.4], "bonds_at_the_saddle": "C–H 1.50 Å", "log10_prefactor": 14.3}, {"step": "CHNC(CH3)NCH* → CHNC(CH3)NC* + H*", "times": "2", "rev-vdW-DF2": [-0.58, 10.7, 11.1, 11.5], "r²SCAN+rVV10": [-0.69, 0.34, 10.5, 11.0, 11.4], "optB88-vdW": [-0.58, 10.7, 11.2, 11.5], "RPBE": [-0.77, 0.16, 12.5, 12.6, 12.7], "bonds_at_the_saddle": "C–H 1.32 Å", "log10_prefactor": 14.0}, {"step": "CHNC(CH3)NC* → CH3C(N)NC* + CH*", "times": "2", "rev-vdW-DF2": [-0.26, 1.14, 1.7, 3.8, 5.2], "r²SCAN+rVV10": [-0.35, 1.17, 1.5, 3.5, 5.0], "optB88-vdW": [-0.24, 1.13, 1.8, 3.8, 5.3], "RPBE": [-0.18, 1.2, 1.1, 3.3, 4.8], "bonds_at_the_saddle": "N–C 2.00 Å", "log10_prefactor": 13.8}, {"step": "CH3C(N)NC* → CH2C(N)NC* + H*", "times": "2", "rev-vdW-DF2": [0.18, 0.99, 2.7, 4.4, 5.5], "r²SCAN+rVV10": [0.03, 0.88, 3.9, 5.3, 6.4], "optB88-vdW": [0.24, 1.06, 2.0, 3.7, 5.0], "RPBE": [0.42, 1.19, 0.6, 2.6, 4.0], "bonds_at_the_saddle": "C–H 1.55 Å", "log10_prefactor": 13.0}, {"step": "CH2C(N)NC* → CH2CN* + CN*", "times": "2", "rev-vdW-DF2": [-0.05, 0.96, 4.8, 6.5, 7.7], "r²SCAN+rVV10": [-0.19, 1.03, 4.1, 5.9, 7.2], "optB88-vdW": [-0.01, 0.88, 5.6, 7.2, 8.3], "RPBE": [-0.01, 0.87, 5.7, 7.3, 8.4], "bonds_at_the_saddle": "N–C 2.28 Å", "log10_prefactor": 14.9}, {"step": "CH2CN* → CHCN* + H*", "times": "2", "rev-vdW-DF2": [0.22, 0.86, 5.5, 6.9, 7.8], "r²SCAN+rVV10": [0.13, 0.88, 5.3, 6.6, 7.6], "optB88-vdW": [0.31, 0.96, 4.5, 6.0, 7.1], "RPBE": [0.26, 0.87, 5.4, 6.8, 7.7], "bonds_at_the_saddle": "C–H 1.55 Å", "log10_prefactor": 14.4}, {"step": "CHCN* → CN* + CH*", "times": "2", "rev-vdW-DF2": [-0.84, 0.49, 8.3, 9.2, 9.8], "r²SCAN+rVV10": [-1.0, 0.45, 8.7, 9.5, 10.1], "optB88-vdW": [-0.85, 0.5, 8.2, 9.1, 9.7], "RPBE": [-0.83, 0.51, 8.1, 9.0, 9.7], "bonds_at_the_saddle": "C–C 1.84 Å", "log10_prefactor": 13.5}, {"step": "CO* → CO(g)", "times": "2", "rev-vdW-DF2": [2.26, 2.26, -7.7, -3.7, -0.9], "r²SCAN+rVV10": [2.42, 2.42, -9.4, -5.1, -2.1], "optB88-vdW": [2.2, 2.2, -7.1, -3.2, -0.5], "RPBE": [1.9, 1.9, -3.9, -0.5, 1.8], "log10_prefactor": 16.2}, {"step": "CH* → C* + H*", "times": "4", "rev-vdW-DF2": [-0.02, 0.95, 4.3, 5.9, 7.0], "r²SCAN+rVV10": [-0.11, 0.96, 4.2, 5.8, 6.9], "optB88-vdW": [0.02, 1.0, 3.8, 5.5, 6.6], "RPBE": [0.03, 1.01, 3.7, 5.4, 6.6], "bonds_at_the_saddle": "C–H 1.61 Å", "log10_prefactor": 14.3}, {"step": "CN* + H* → HCN*", "times": "4", "rev-vdW-DF2": [-0.16, 0.83, 4.6, 6.2, 7.3], "r²SCAN+rVV10": [-0.06, 0.96, 3.2, 5.0, 6.3], "optB88-vdW": [-0.17, 0.84, 4.5, 6.1, 7.2], "RPBE": [-0.11, 0.78, 5.1, 6.6, 7.6], "bonds_at_the_saddle": "C–H 1.40 Å", "log10_prefactor": 13.5}, {"step": "HCN* → HCN(g)", "times": "4", "rev-vdW-DF2": [2.29, 2.29, -6.7, -2.6, 0.3], "r²SCAN+rVV10": [2.58, 2.58, -9.9, -5.2, -1.9], "optB88-vdW": [2.16, 2.16, -5.3, -1.4, 1.3], "RPBE": [1.48, 1.48, 1.9, 4.6, 6.4], "log10_prefactor": 17.5}, {"step": "2 C* → C2*", "times": "2", "rev-vdW-DF2": [0.73, 1.85, -7.6, -4.2, -1.8], "r²SCAN+rVV10": [0.88, 2.01, -9.4, -5.6, -3.0], "optB88-vdW": [0.63, 1.83, -7.5, -4.1, -1.7], "RPBE": [0.8, 2.12, -10.5, -6.5, -3.8], "bonds_at_the_saddle": "C–C 1.94 Å", "log10_prefactor": 12.0}, {"step": "2 H* → H2*, with no saddle by assumption", "times": "7", "note": "Many starts of H2* fell apart as they relaxed on the learned potential PET-MAD, so the simulation lets it split and rejoin with no saddle, beside any path that has one. DFT didn't test that.", "reaction_energy_eV": {"rev-vdW-DF2": 0.52, "r²SCAN+rVV10": 0.66, "optB88-vdW": 0.5, "RPBE": 0.49}}, {"step": "H2* → H2(g)", "times": "7", "rev-vdW-DF2": [0.78, 0.78, 6.4, 7.8, 8.7], "r²SCAN+rVV10": [0.94, 0.94, 4.7, 6.4, 7.5], "optB88-vdW": [0.69, 0.69, 7.4, 8.6, 9.4], "RPBE": [0.56, 0.56, 8.7, 9.7, 10.4], "log10_prefactor": 14.7}, {"step": "Ru* → Ru(s)", "reaction_energy_eV": {"rev-vdW-DF2": -1.53, "r²SCAN+rVV10": -1.58, "optB88-vdW": -1.46, "RPBE": -1.42}}]}, {"dose": "H2", "sum": "7 H2(g) + 2 C2* → 1/2 C2H4(g) + 3 CH4(g)", "steps": [{"step": "H2(g) → H2*", "times": "7", "rev-vdW-DF2": [-0.78, 0.0, 5.8, 5.7, 5.7], "r²SCAN+rVV10": [-0.94, 0.0, 5.8, 5.7, 5.7], "optB88-vdW": [-0.69, 0.0, 5.8, 5.7, 5.7], "RPBE": [-0.56, 0.0, 5.8, 5.7, 5.7]}, {"step": "H2* → 2 H*, with no saddle by assumption", "times": "7", "note": "Many starts of H2* fell apart as they relaxed on the learned potential PET-MAD, so the simulation lets it split and rejoin with no saddle, beside any path that has one. DFT didn't test that.", "reaction_energy_eV": {"rev-vdW-DF2": -0.52, "r²SCAN+rVV10": -0.66, "optB88-vdW": -0.5, "RPBE": -0.49}}, {"step": "C2* + H* → CHC*", "times": "2", "rev-vdW-DF2": [-0.3, 0.9, 4.0, 5.7, 6.9], "r²SCAN+rVV10": [-0.21, 0.99, 3.1, 4.9, 6.2], "optB88-vdW": [-0.31, 0.93, 3.7, 5.5, 6.7], "RPBE": [-0.38, 0.82, 4.9, 6.4, 7.5], "bonds_at_the_saddle": "C–H 1.50 Å", "log10_prefactor": 13.6}, {"step": "CHC* + H* → C2H2*", "times": "3/2", "rev-vdW-DF2": [-0.31, 0.96, 3.9, 5.7, 6.9], "r²SCAN+rVV10": [-0.24, 1.09, 2.5, 4.5, 6.0], "optB88-vdW": [0.98, 3.7, 5.5, 6.8], "RPBE": [-0.37, 0.88, 4.7, 6.3, 7.5], "bonds_at_the_saddle": "C–H 1.53 Å", "log10_prefactor": 14.1}, {"step": "C2H2* → 2 CH*", "times": "3/2", "rev-vdW-DF2": [-0.08, 1.3, -0.2, 2.2, 3.8], "r²SCAN+rVV10": [-0.22, 1.3, -0.1, 2.2, 3.9], "optB88-vdW": [-0.03, 1.3, -0.2, 2.2, 3.8], "RPBE": [-0.1, 1.32, -0.3, 2.0, 3.7], "bonds_at_the_saddle": "C–C 2.08 Å", "log10_prefactor": 13.6}, {"step": "CHC* + H* → CH2C*", "times": "1/2", "rev-vdW-DF2": [0.1, 0.86, 5.0, 6.6, 7.7], "r²SCAN+rVV10": [0.23, 0.99, 3.6, 5.5, 6.8], "optB88-vdW": [0.06, 0.86, 5.0, 6.6, 7.8], "RPBE": [-0.09, 0.69, 6.8, 8.1, 9.0], "bonds_at_the_saddle": "C–H 1.54 Å", "log10_prefactor": 14.2}, {"step": "CH2C* + H* → CH2CH*", "times": "1/2", "rev-vdW-DF2": [0.37, 0.75, 5.0, 6.4, 7.4], "r²SCAN+rVV10": [0.51, 0.86, 3.8, 5.5, 6.6], "optB88-vdW": [0.31, 0.75, 5.0, 6.4, 7.4], "RPBE": [0.34, 0.74, 5.1, 6.5, 7.5], "bonds_at_the_saddle": "C–H 1.38 Å", "log10_prefactor": 13.0}, {"step": "CH2CH* + H* → C2H4*", "times": "1/2", "rev-vdW-DF2": [0.19, 0.45, 8.2, 9.1, 9.7], "r²SCAN+rVV10": [0.29, 0.55, 7.1, 8.2, 8.9], "optB88-vdW": [0.14, 0.45, 8.2, 9.1, 9.7], "RPBE": [0.13, 0.44, 8.3, 9.2, 9.8], "bonds_at_the_saddle": "C–H 1.58 Å", "log10_prefactor": 13.0}, {"step": "C2H4* → C2H4(g)", "times": "1/2", "rev-vdW-DF2": [1.37, 1.37, 2.3, 4.8, 6.5], "r²SCAN+rVV10": [1.56, 1.56, 0.3, 3.1, 5.1], "optB88-vdW": [1.26, 1.26, 3.5, 5.8, 7.3], "RPBE": [0.63, 0.63, 10.2, 11.3, 12.0], "log10_prefactor": 16.8}, {"step": "CH* + H* → CH2*", "times": "3", "rev-vdW-DF2": [0.67, 0.87, 3.7, 5.4, 6.5], "r²SCAN+rVV10": [0.82, 0.99, 2.4, 4.3, 5.6], "optB88-vdW": [0.6, 0.87, 3.8, 5.4, 6.6], "RPBE": [0.61, 0.85, 3.9, 5.6, 6.7], "bonds_at_the_saddle": "C–H 1.40 Å", "log10_prefactor": 13.1}, {"step": "CH2* + H* → CH3*", "times": "3", "rev-vdW-DF2": [0.27, 0.57, 6.8, 8.0, 8.7], "r²SCAN+rVV10": [0.37, 0.68, 5.6, 7.0, 7.9], "optB88-vdW": [0.24, 0.57, 6.8, 8.0, 8.7], "RPBE": [0.24, 0.55, 7.0, 8.1, 8.9], "bonds_at_the_saddle": "C–H 1.59 Å", "log10_prefactor": 13.0}, {"step": "CH3* + H* → CH4*", "times": "3", "rev-vdW-DF2": [0.2, 0.79, 5.4, 7.0, 8.2], "r²SCAN+rVV10": [0.37, 0.97, 3.5, 5.5, 6.8], "optB88-vdW": [0.04, 0.73, 6.1, 7.6, 8.7], "RPBE": [-0.13, 0.62, 7.3, 8.6, 9.5], "bonds_at_the_saddle": "C–H 1.55 Å", "log10_prefactor": 14.0}, {"step": "CH4* → CH4(g)", "times": "3", "rev-vdW-DF2": [0.2, 0.2, 11.3, 11.5, 11.6], "r²SCAN+rVV10": [0.25, 0.25, 10.7, 11.0, 11.2], "optB88-vdW": [0.22, 0.22, 11.0, 11.3, 11.4], "RPBE": [-0.13, 0.0, 13.0, 13.1, 13.1], "log10_prefactor": 13.2}]}]}, "competing_reactions": {"fastest_steps_of_each_reactant_and_ligand": {"Ru(Me-amd)2(CO)2*": [{"step": "Ru(Me-amd)2(CO)2* → Ru(Me-amd)2(CO)* + CO*", "rev-vdW-DF2": [-0.7, 0.16, 11.6, 11.9, 12.1], "r²SCAN+rVV10": [-0.7, 0.19, 11.3, 11.6, 11.9], "optB88-vdW": [-0.69, 0.1, 12.2, 12.4, 12.5], "RPBE": [-0.82, 0.07, 12.5, 12.7, 12.8], "bonds_at_the_saddle": "Ru–C 2.43 Å", "log10_prefactor": 13.3}, {"step": "Ru(Me-amd)2(CO)2* → Ru(CH3NC(CH3)NCH2)(Me-amd)(CO)2* + H*", "values": "as above"}, {"step": "Ru(Me-amd)2(CO)2* → Ru(Me-amd)(CO)2* + Me-amd*", "rev-vdW-DF2": [-0.66, 0.56, 7.3, 8.4, 9.2], "r²SCAN+rVV10": [-0.56, 0.7, 5.8, 7.2, 8.1], "optB88-vdW": [-0.67, 0.47, 8.1, 9.1, 9.8], "RPBE": [-1.34, 0.17, 11.4, 11.8, 12.1], "bonds_at_the_saddle": "Ru–N 2.73 Å", "log10_prefactor": 13.3}, {"step": "Ru(Me-amd)2(CO)2* → Ru(Me-amd)2(CO)2(g)", "rev-vdW-DF2": [4.29, 4.29, -20.0, -12.0, -6.5], "r²SCAN+rVV10": [4.88, 4.88, -26.3, -17.2, -10.9], "optB88-vdW": [4.15, 4.15, -18.5, -10.8, -5.4], "RPBE": [0.65, 0.65, 13.0, 13.1, 13.1], "log10_prefactor": 25.7}], "AlCl3*": [{"step": "AlCl3* → AlCl2* + Cl*, with no saddle by assumption", "note": "Many starts of AlCl3* fell apart as they relaxed on the learned potential PET-MAD, so the simulation lets it split and rejoin with no saddle, beside any path that has one. DFT didn't test that.", "reaction_energy_eV": {"rev-vdW-DF2": 0.0, "r²SCAN+rVV10": 0.04, "optB88-vdW": 0.06, "RPBE": 0.02}}, {"step": "AlCl3* → AlCl2* + Cl*", "rev-vdW-DF2": [0.0, 0.11, 11.6, 11.8, 11.9], "r²SCAN+rVV10": [0.04, 0.11, 11.6, 11.8, 12.0], "optB88-vdW": [0.06, 0.12, 11.4, 11.7, 11.8], "RPBE": [0.02, 0.17, 10.9, 11.2, 11.5], "bonds_at_the_saddle": "Al–Cl 2.43 Å", "log10_prefactor": 12.8}, {"step": "AlCl3* → AlCl3(g)", "rev-vdW-DF2": [2.3, 2.3, -7.3, -3.2, -0.4], "r²SCAN+rVV10": [2.6, 2.6, -10.5, -5.9, -2.7], "optB88-vdW": [2.28, 2.28, -7.1, -3.1, -0.3], "RPBE": [1.22, 1.22, 4.2, 6.3, 7.7], "log10_prefactor": 17.0}], "H2*": [{"step": "H2* → 2 H*", "rev-vdW-DF2": [-0.52, 0.02, 13.0, 13.1, 13.1], "r²SCAN+rVV10": [-0.66, 0.01, 13.0, 13.1, 13.1], "optB88-vdW": [-0.5, 0.03, 13.0, 13.1, 13.1], "RPBE": [-0.49, 0.02, 13.0, 13.1, 13.1], "bonds_at_the_saddle": "H–H 1.18 Å", "log10_prefactor": 13.2}, {"step": "H2* → H2(g)", "values": "as above"}], "Me-amd*": [{"step": "Me-amd* → CH3NC(CH3)NCH2* + H*", "rev-vdW-DF2": [-0.46, 0.5, 8.5, 9.2, 9.7], "r²SCAN+rVV10": [-0.71, 0.38, 9.7, 10.2, 10.5], "optB88-vdW": [-0.32, 0.58, 7.6, 8.4, 9.0], "RPBE": [-0.13, 0.78, 5.4, 6.7, 7.5], "bonds_at_the_saddle": "C–H 1.50 Å", "log10_prefactor": 13.6}], "CO*": [{"step": "CO* → C* + O*", "rev-vdW-DF2": [-0.01, 1.72, -5.9, -2.8, -0.6], "r²SCAN+rVV10": [-0.24, 1.76, -6.2, -3.1, -0.8], "optB88-vdW": [0.01, 1.74, -6.1, -3.0, -0.8], "RPBE": [0.45, 2.13, -10.2, -6.3, -3.6], "bonds_at_the_saddle": "C–O 1.71 Å", "log10_prefactor": 12.4}, {"step": "CO* → CO(g)", "values": "as above"}]}, "the_precursor_alone": {"about": "One dose and purge of the precursor on the clean face at 400 °C, in rev-vdW-DF2's simulation.", "gases_given_off_less_taken_up_per_nm2": {"H2(g)": 18, "HCN(g)": 10, "CO(g)": 5.1, "Ru(Me-amd)2(CO)2(g)": -2.5, "C2H2(g)": 0.021}, "left_on_each_nm2": {"C2*": 4.2, "C*": 1.6, "Al*": 0.15, "Al(Me-amd)*": 0.067}, "one_of_its_routes": "Ru(Me-amd)2(CO)2(g) → Ru(s) + 4 HCN(g) + 2 CO(g) + 7 H2(g) + 2 C2*", "steps": [{"step": "Ru(Me-amd)2(CO)2(g) → Ru(Me-amd)2(CO)2*", "values": "as above"}, {"step": "Ru(Me-amd)2(CO)2* → Ru(Me-amd)2(CO)* + CO*", "values": "as above"}, {"step": "Ru(Me-amd)2(CO)* → Ru(Me-amd)2* + CO*", "rev-vdW-DF2": [-0.77, 0.16, 11.8, 12.1, 12.3], "r²SCAN+rVV10": [-0.74, 0.17, 11.6, 11.9, 12.2], "optB88-vdW": [-0.73, 0.09, 12.5, 12.7, 12.8], "RPBE": [-1.15, 0.0, 13.0, 13.1, 13.1], "bonds_at_the_saddle": "Ru–C 2.43 Å", "log10_prefactor": 13.5}, {"step": "Ru(Me-amd)2* → Ru(CH3NC(CH3)NCH2)(Me-amd)* + H*", "rev-vdW-DF2": [-0.29, 0.61, 7.6, 8.5, 9.1], "r²SCAN+rVV10": [-0.41, 0.55, 8.3, 9.1, 9.6], "optB88-vdW": [-0.2, 0.7, 6.6, 7.7, 8.5], "RPBE": [-0.19, 0.69, 6.8, 7.8, 8.6], "bonds_at_the_saddle": "C–H 1.34 Å", "log10_prefactor": 13.9}, {"step": "Ru(CH3NC(CH3)NCH2)(Me-amd)* → Ru(Me-amd)* + CH3NC(CH3)NCH2*", "rev-vdW-DF2": [0.42, 1.72, -4.3, -1.1, 1.2], "r²SCAN+rVV10": [0.35, 1.77, -4.8, -1.5, 0.8], "optB88-vdW": [0.35, 1.66, -3.5, -0.5, 1.7], "RPBE": [-0.4, 1.61, -3.0, -0.1, 2.0], "bonds_at_the_saddle": "Ru–N 3.08 Å", "log10_prefactor": 14.1}, {"step": "Ru(Me-amd)* → Ru(CH3NC(CH3)NCH2)* + H*", "values": "as above"}, {"step": "Ru(CH3NC(CH3)NCH2)* → Ru* + CH3NC(CH3)NCH2*", "values": "as above"}, {"step": "CH3NC(CH3)NCH2* → CH3NC(CH3)NCH* + H*", "times": "2", "values": "as above"}, {"step": "CH3NC(CH3)NCH* → CH2NC(CH3)NCH* + H*", "times": "2", "values": "as above"}, {"step": "CH2NC(CH3)NCH* → CHNC(CH3)NCH* + H*", "times": "2", "values": "as above"}, {"step": "CHNC(CH3)NCH* → CHNC(CH3)NC* + H*", "times": "2", "values": "as above"}, {"step": "CHNC(CH3)NC* → CH3C(N)NC* + CH*", "times": "2", "values": "as above"}, {"step": "CH3C(N)NC* → CH2C(N)NC* + H*", "times": "2", "values": "as above"}, {"step": "CH2C(N)NC* → CH2CN* + CN*", "times": "2", "values": "as above"}, {"step": "CH2CN* → CHCN* + H*", "times": "2", "values": "as above"}, {"step": "CHCN* → CN* + CH*", "times": "2", "values": "as above"}, {"step": "CO* → CO(g)", "times": "2", "values": "as above"}, {"step": "CH* → C* + H*", "times": "4", "values": "as above"}, {"step": "CN* + H* → HCN*", "times": "4", "values": "as above"}, {"step": "HCN* → HCN(g)", "times": "4", "values": "as above"}, {"step": "2 C* → C2*", "times": "2", "values": "as above"}, {"step": "2 H* → H2*, with no saddle by assumption", "times": "7", "values": "as above"}, {"step": "H2* → H2(g)", "times": "7", "values": "as above"}, {"step": "Ru* → Ru(s)", "values": "as above"}]}, "by_thermodynamics": {"about": "Each reactant's most favourable overall reaction by itself or with the film, whatever its rate, among the calculated solids and this network's gases, by rev-vdW-DF2's free energy at 300 °C.", "Ru(Me-amd)2(CO)2": {"reaction": "16/3 RuAl(s) + Ru(Me-amd)2(CO)2(g) → 2/3 Al2O3(s) + 4 AlN(s) + 19/3 Ru(s) + 11/2 C(s) + 9/2 CH4(g)", "electronic energy, and free energy at 200, 300 and 400 °C with each gas at 1 bar, in eV": {"rev-vdW-DF2": [-15.93, -17.2, -17.38, -17.55], "r²SCAN+rVV10": [-16.79, -18.06, -18.25, -18.41], "optB88-vdW": [-17.0, -18.27, -18.45, -18.62], "RPBE": [-12.39, -13.67, -13.85, -14.01]}, "agreement": "The functionals agree on the sign at 300 °C, where they differ by up to 4.60 eV, or 27% of its mean size."}, "AlCl3": {"reaction": "AlCl3(g) → 1/2 [AlCl3]2(g)", "electronic energy, and free energy at 200, 300 and 400 °C with each gas at 1 bar, in eV": {"rev-vdW-DF2": [-0.63, -0.22, -0.14, -0.06], "r²SCAN+rVV10": [-0.72, -0.3, -0.23, -0.15], "optB88-vdW": [-0.65, -0.24, -0.16, -0.08], "RPBE": [-0.46, -0.05, 0.03, 0.11]}, "agreement": "The functionals disagree on the sign at 300 °C, where they differ by up to 0.26 eV, or 186% of its mean size."}, "H2": "none"}, "decomposition_in_the_gas": {"method": "Single points in Gaussian bases in our DFT code, on PBE0-D3(BJ) structures, for the single steps that a search with the learned potential OrbMol-v2 found likeliest. Saddles have transition-state theory's rates, and bonds that break without one a ceiling, from rejoining at every collision. The rates are for 10 Pa of the vapour in 100 Pa of N2, and are forward ones alone, so less is lost where the products rejoin. Surfaces, chains and routes of several steps aren't counted, and can be far faster. Against 5 measured rates of silanes' and aluminium alkyls' eliminations at high pressure, the rates were off by a mean factor of 18.1 in ωB97M-V, 19.8 in PBE0-D3(BJ) and 86.0 in r²SCAN-D4. As free-energy barriers, in ωB97M-V, 8 differences between them of over 0.2 eV (0.68 on average) were 29% off, and 100% had the right sign. So ωB97M-V missed our pass mark (tenfold, with differences under 50% off and 85% right in sign). No transition metal's rate was checked, nor the slowing at low pressure. These rates aren't in the simulation.", "Ru(Me-amd)2(CO)2": {"fastest_at_400_°C": "Ru(Me-amd)2(CO)2 → Ru(Me-amd)2(CO) + CO", "log10 of a ceiling on the calculated channels' forward rate per second at 200, 300 and 400 °C": {"ωB97M-V": [0.5, 3.6, 5.7], "PBE0-D3(BJ)": [-1.7, 1.6, 4.0], "r²SCAN-D4": [-1.7, 2.1, 3.8], "ωB97M(2)": [-1.5, 2.0, 4.4], "CCSD(T)": [-0.5, 2.7, 5.0]}}, "AlCl3": {"fastest_at_400_°C": "AlCl3 → AlCl2 + Cl", "log10 of a ceiling on the calculated channels' forward rate per second at 200, 300 and 400 °C": {"ωB97M-V": [-40.4, -30.4, -24.0], "PBE0-D3(BJ)": [-38.6, -28.8, -22.6], "r²SCAN-D4": [-38.8, -29.1, -22.9], "ωB97M(2)": [-39.3, -29.6, -23.4], "CCSD(T)": [-39.3, -29.6, -23.4]}, "notes_on_the_results": {"doubts": ["The splitting of Al2Cl6 isn't counted as decomposition. In ωB97M-V, 0.134% of the formula units in 10 Pa are single AlCl3 at 100 °C, and 99.8% at 400 °C. The total lacks their reactions with each other, and the oligomers' own channels."]}}, "H2": {"fastest_at_400_°C": "H2 → 2 H", "log10 of a ceiling on the calculated channels' forward rate per second at 200, 300 and 400 °C": {"ωB97M-V": [-39.8, -31.6, -25.8], "PBE0-D3(BJ)": [-38.0, -30.1, -24.5], "r²SCAN-D4": [-39.4, -31.3, -25.6], "ωB97M(2)": [-39.8, -31.6, -25.8], "CCSD(T)": [-40.2, -31.9, -26.1]}}}}, "simulated_growth": {"about": "Simulated every 25 °C. Growth is the metal's atoms a nm² in the last cycle, and counts from 0.15. It's unlimited, as in chemical vapour deposition, if it's over 30 or if a dose of the precursor by itself still deposits over a quarter as much after 200 to 1,900 s of it, on the shared steps, which lack any traps or routes that this cycle's add. That deposit may then still be changing, by tenfold or more. What one reactant deposits otherwise is named at about that share, and etching is a net loss of the metal. Such rates assume an endless supply of gas. Self-limited growth needn't be saturated, since the cycle may clear the residues that stop a reactant by itself. A window is where growth is self-limited, the metal's share of the deposit is within 9 at.% of the film's, the precursor doesn't go on depositing with its residues, and no foreign solid is named. One is named only if it's favoured at the end of every dose (in unlimited growth, of the precursor's), among the elements and the incomplete set of compounds, nearly all binary, that were calculated. The face also has to hold over one atom a nm² of each of its foreign elements, even if only in whole ligands, so a solid may be favoured within a window too. Of several, the one that gains most for each of its atoms is named, though another may be more stable. All four functionals put every checked deposition from a halide, a carbonyl or RuO4 too far uphill, by about half of its enthalpy's mean size, so a lack of growth, or etching, may be false even where they agree.", "doubt": "As the precursor lands, a ligand already lets go of much of its hold on the metal, so its binding includes that, and its first barriers aren't those of the whole molecule. Whether a search finds such a form is partly chance, and can make similar precursors' binding differ by over 2 eV. The precursor's carbon has no sink in the model's main runs, so any that stays shuts the face, and limits the growth by assumption. A lack of deposition by the precursor alone, or a window's upper end, is therefore no sign that it's stable. In the other limit, if its carbon can also become graphite with no barrier, which may be too easy, the precursor alone first goes on depositing at 200 °C in rev-vdW-DF2. Only bare C atoms and chains become graphite, so any other fragments can jam the face, and delay that by over 100 K.", "rev-vdW-DF2": {"outcomes": {"50 to 150 °C": "no growth of RuAl, with solid Al2O3 favoured", "175 to 200 °C": "self-limited growth, off the film's composition, with solid Al2O3 favoured", "225 °C": "no growth of RuAl, with solid AlN favoured", "250 to 275 °C": "self-limited growth, off the film's composition, with solid AlN favoured", "300 to 400 °C": "self-limited growth, off the film's composition", "425 to 450 °C": "self-limited growth", "475 to 650 °C": "self-limited growth, off the film's composition"}, "°C": [100, 150, 200, 250, 300, 350, 400], "Ru in a cycle": [0, 0.044, 0.37, 0.32, 1.7, 2.2, 2.2], "Al in a cycle": [0, 0, 0.0084, 0.013, 0.17, 0.28, 0.85], "Ru from the precursor alone, with no sink for its carbon": [0.011, 0.0084, 0, 0.013, 0, 0, 0], "Ru from the precursor alone, if its residues can form solids, and its carbon graphite, with no barrier": [0.011, 0.014, 0.51, 4.6, 1.8, 3.6, 20], "C left in broken ligands by its first dose": [4.8, 5.4, 5.2, 6.3, 7.1, 9.6, 10], "at_150_°C_where_the_cycles_give_no_growth": {"left_on_each_nm2": {"CO*": 6.4, "H*": 3.4, "AlHCl*": 3.2, "AlH2Cl*": 2.4}}}, "r²SCAN+rVV10": {"outcomes": {"50 to 200 °C": "no growth of RuAl, with solid Al2O3 favoured", "225 to 275 °C": "self-limited growth, off the film's composition, with solid AlN favoured", "300 to 475 °C": "self-limited growth, off the film's composition", "500 to 575 °C": "self-limited growth", "600 to 650 °C": "self-limited growth, off the film's composition"}, "°C": [100, 150, 200, 250, 300, 350, 400], "Ru in a cycle": [0, 0, 0.14, 0.52, 2.5, 2.6, 2.8], "Al in a cycle": [0, 0, 0, 0.046, 0.26, 0.43, 0.67], "Ru from the precursor alone, with no sink for its carbon": [0.0073, 0, 0.019, 0, 0, 0, 0], "Ru from the precursor alone, if its residues can form solids, and its carbon graphite, with no barrier": [0.0073, 0, 0.1, 1.1, 9.0, 40, 20], "C left in broken ligands by its first dose": [4.7, 5.9, 9.8, 8.8, 12, 12, 12], "at_200_°C_where_the_cycles_give_no_growth": {"left_on_each_nm2": {"H*": 7.9, "AlH2Cl*": 4.2, "CO*": 2.9, "NH*": 2.8}, "most_limiting_step": "None was confirmed. Making CO* → CO(g) ten times faster both ways raises the growth a few cycles later from 0.14 to 0.22, the most of 19 tried that pile up no residue, but that gain fades. Over the last 20 of 200 more cycles the mean growth is 0.2 with that haste, and 0.14 without. No other step was followed so long."}}, "optB88-vdW": {"outcomes": {"50 to 150 °C": "no growth of RuAl, with solid Al2O3 favoured", "175 to 200 °C": "self-limited growth, off the film's composition, with solid Al2O3 favoured", "225 to 250 °C": "self-limited growth, off the film's composition, with solid AlN favoured", "275 °C": "self-limited growth, off the film's composition, with solid C favoured", "300 to 400 °C": "self-limited growth, off the film's composition", "425 to 450 °C": "self-limited growth, off the film's composition, with solid C favoured; a dose converts or removes nearly all of the main solid within reach, so the amounts may depend on that assumed depth", "475 to 650 °C": "self-limited growth, off the film's composition, with solid C favoured"}, "°C": [100, 150, 200, 250, 300, 350, 400], "Ru in a cycle": [0, 0.065, 0.83, 0.59, 1.5, 2.9, 2.9], "Al in a cycle": [0, 0, 0, 0.0059, 0.028, 0.14, 0.51], "Ru from the precursor alone, with no sink for its carbon": [0, 0.012, 0, 0.016, 0, 0, 0], "Ru from the precursor alone, if its residues can form solids, and its carbon graphite, with no barrier": [0, 0.026, 0.53, 0.26, 1.4, 6.6, 48], "earlier_cycles_that_did_grow_where_the_last_doesn't,_if_ten_or_more": {"150 °C": 10}, "C left in broken ligands by its first dose": [5.7, 9.3, 5.8, 5.2, 5.7, 10, 11], "at_150_°C_where_the_cycles_give_no_growth": {"left_on_each_nm2": {"CO*": 7.1, "AlCl*": 5.2, "AlHCl*": 2.1, "H*": 0.62}}}, "RPBE": {"outcomes": {"50 to 150 °C": "no growth of RuAl, with solid Al2O3 favoured", "175 °C": "no growth of RuAl, with solid AlN favoured", "200 to 375 °C": "no growth of RuAl", "400 °C": "no growth of RuAl; a dose converts or removes nearly all of the main solid within reach, so the amounts may depend on that assumed depth", "425 to 650 °C": "no growth of RuAl"}, "°C": [100, 150, 200, 250, 300, 350, 400], "Ru in a cycle": [0, 0, 0, 0.0096, 0, 0, 0], "Al in a cycle": [0, 0, 0, 0, 0, 0, -0.036], "Ru from the precursor alone, with no sink for its carbon": [0, 0, 0, 0, 0, 0, 0], "Ru from the precursor alone, if its residues can form solids, and its carbon graphite, with no barrier": [0, 0, 0, 0.0075, 0, 0, 0], "still_changing_in_the_last_cycle": "425 to 450 °C", "where_the_film_loses_almost_only_Al,_which_can't_last": "400 °C", "C left in broken ligands by its first dose": [1.3, 0.54, 0.17, 0.061, 0.023, 0.0087, 0], "at_400_°C_where_the_cycles_give_no_growth": {"left_on_each_nm2": {"N*": 0.061}, "most_limiting_step": "Ru(Me-amd)2(CO)2* → Ru(Me-amd)2(CO)* + CO*, in the dose and purge of Ru(Me-amd)2(CO)2. Its barrier on the bare face is 0.07 eV. Made ten times faster both ways, it raises the growth a few cycles later from 0.00073 to 0.0017, the most of 31 tried that pile up no residue. Over the last 20 of 200 more cycles the mean growth is 0.0016 with that haste, and 0.00069 without."}}, "rev-vdW-DF2, if every adsorbate crowds every other": {"50 to 150 °C": "no growth of RuAl, with solid Al2O3 favoured", "175 °C": "self-limited growth, off the film's composition, with solid Al2O3 favoured", "200 to 225 °C": "no growth of RuAl, with solid AlN favoured", "250 to 275 °C": "self-limited growth, off the film's composition, with solid AlN favoured", "300 to 400 °C": "self-limited growth, off the film's composition", "425 °C": "self-limited growth, off the film's composition, with solid C favoured", "450 to 650 °C": "self-limited growth, off the film's composition"}, "rev-vdW-DF2, if a metal atom can join or leave the film with one halogen, as at a kink": {"50 to 150 °C": "no growth of RuAl, with solid Al2O3 favoured", "175 to 200 °C": "self-limited growth, off the film's composition, with solid Al2O3 favoured", "225 °C": "no growth of RuAl, with solid AlN favoured", "250 to 275 °C": "self-limited growth, off the film's composition, with solid AlN favoured", "300 to 400 °C": "self-limited growth, off the film's composition", "425 to 450 °C": "self-limited growth", "475 to 650 °C": "self-limited growth, off the film's composition"}}, "one_simulated_cycle": {"about": "Cycle 71 of rev-vdW-DF2's simulation at 300 °C, on each nm². Only the largest amounts are given.", "doses": [{"dose": "Ru(Me-amd)2(CO)2", "gases_given_off_less_taken_up": {"H2(g)": 9.1, "HCN(g)": 5.6, "CO(g)": 3.4, "Ru(Me-amd)2(CO)2(g)": -1.7, "Al(Me-amd)Cl2(g)": 0.019}, "left_after_its_purge": {"AlCl*": 4.5, "Cl*": 2.2, "C2*": 2.1, "C*": 1.4, "Ru(CH3NC(CH3)NCH2)(Me-amd)*": 0.41, "CHC*": 0.18}, "change_in_solids": {"Ru(s)": 1.3}}, {"dose": "AlCl3", "gases_given_off_less_taken_up": {"H2(g)": 2.0, "HCN(g)": 1.2, "AlCl3(g)": -0.086, "[AlCl3]2(g)": -0.053, "HCl(g)": 0.017}, "left_after_its_purge": {"AlCl*": 5.5, "C2*": 2.4, "C*": 2.2, "Cl*": 1.8, "Ru(CH3NC(CH3)NCH2)(Me-amd)*": 0.12, "CHC*": 0.11}, "change_in_solids": {"Ru(s)": 1.0, "RuAl(s)": -0.73}}, {"dose": "H2", "gases_given_off_less_taken_up": {"H2(g)": -11, "CH4(g)": 4.8, "C2H4(g)": 0.99, "HCl(g)": 0.51}, "left_after_its_purge": {"AlCl*": 4.6, "Cl*": 2.2, "C*": 1.2, "N*": 0.35, "Al*": 0.052}, "change_in_solids": {"RuAl(s)": 0.88, "Ru(s)": -0.8}}]}, "simulated_window_up_to_400_°C": {"rev-vdW-DF2": "none", "r²SCAN+rVV10": "none", "optB88-vdW": "none", "RPBE": "none", "agreement": "No functional has one.", "rev-vdW-DF2, if every adsorbate crowds every other": "none", "rev-vdW-DF2, if a metal atom can join or leave the film with one halogen, as at a kink": "none", "self-limited growth, without the window's other conditions": {"rev-vdW-DF2": "175 to 200 and 250 to 400 °C", "r²SCAN+rVV10": "225 to 400 °C", "optB88-vdW": "175 to 400 °C", "RPBE": "none"}}}